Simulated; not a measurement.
{"formula": "SrCr2As2", "space_group": "I4/mmm", "property": "surface energy and work function", "of": {"face": "(1 0 1)", "termination": "As, with Cr at 0.46 Å beneath it as cut"}, "method": {"name": "r²SCAN on a slab", "program": "dft", "known_error": "In our r²SCAN tests on four faces of Fe and Ni, work functions were 0.25 to 1.0 eV too low, and Fe's mean surface energy matched measurement; other magnets' are untested."}, "notes": ["The slab was started in the crystal's magnetic order, and no other was tried at the face.", "The surface stress is rough: in our test on one face of a metal, it went from 0.8 to 1.9 N/m with the mesh and the thickness.", "The moments are sizes, for each element's outermost atoms, however deep those lie. Each is within a sphere whose radius is about 0.4 of its atom's shortest bond, so a change in that bond at the face changes the value by that alone.", "The cut breaks 14.9 Sr–As (3.33 Å), 7.5 Cr–As (2.52 Å) and 7.5 Cr–Cr (2.90 Å) bonds per nm², for the two new faces together.", "The slab is bare and stoichiometric. A learned potential (PET-OMat) chose its cut and starting positions, from which r²SCAN relaxed it. A reconstruction may have been missed, and no other thickness was tried.", "The remaining notes are on the crystal's structure and ground state.", "r²SCAN can give a metal moments that are too large, or that the real one lacks, and can choose the wrong order.", "r²SCAN's large moments on Cr made several metals' volumes over 5% too large in our tests."], "values": {"surface_energy_J_per_m2": 1.0, "work_function_eV": 4.5, "tensile_surface_stress_averaged_over_directions_N_per_m": 0.3, "outer_atoms_move_out_from_slab_middle_A": {"As": -0.01}, "moment_within_spheres_of_topmost_atoms_μB": {"Cr": 3.26}, "their_moment_within_spheres_in_the_crystal_μB": {"Cr": 3.14}}, "structure": {"cell": {"a": 4.099, "c": 12.428}, "sites": [["Sr", "2a", 0, 0, 0], ["Cr", "4d", 0, 0.5, 0.25], ["As", "4e", 0, 0, 0.3677]], "relaxed_in": "r²SCAN", "starting_structure": "a calculated one from the Materials Project", "slab": {"atoms": 30, "thickness_A": 11.7, "surface_cell": {"a": 4.1, "b": 13.09, "gamma": 90.0}}}, "ground_state": {"method": "r²SCAN", "program": "dft", "energy_above_hull_meV_per_atom": 0, "magnetic_order": "antiferromagnetic"}, "notes_on_the_results": {"notes": ["Another cut of this face gives 1.17 J/m²."]}, "run_times": {"this_property": ["The learned potential PET-OMat, first guess at the structure, which DFT may not use (10 atoms): 11 s on 4 vCPUs (AMD EPYC).", "The learned potential PET-OMat, screening and relaxations of candidate slabs, 3 runs (at most 96 atoms): from 69 s (1 face) to 1.7 min (13 faces) on 16 vCPUs, summing to 4.1 min.", "r²SCAN relaxation in a fixed cell, 4 runs (spin-polarised, cell with vacuum): from 37 s (30 atoms, 27 k-points, 4 steps) to 3.0 min (30 atoms, 27 k-points, 5 steps) on 16 vCPUs (AMD EPYC), summing to 5.7 min.", "r²SCAN single point, 7 runs (spin-polarised): from 36 s (10 atoms, 1,190 k-points) to 2.9 min (30 atoms, 70 k-points, cell with vacuum) on 16 vCPUs (AMD EPYC), summing to 8.4 min.", "Together these used 4.8 vCPU-hours.", "These runs were for 4 cuts of its faces together."]}}